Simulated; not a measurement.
{"film": "amorphous Ga–Zn oxide (Ga:Zn = 5:1)", "defect": "an added water molecule", "series": "Water molecules in amorphous Ga–Zn oxide (Ga:Zn = 5:1), from site to site", "method": "Plane-wave PAW DFT in our DFT code, at the one k-point (¼, ¼, ¼) and at the film's own fixed lattice. r²SCAN found the structures, with the middle of a smooth cutoff at 330 eV in the searches and then at 540 eV. HSE06, DD-PBE0 and HISS are single points at those structures, at 510 eV. DD-PBE0 has 1/ε∞ = 0.309 of exact exchange, by the film's calculated ε∞, and HISS is a double range-separated hybrid. An even number of electrons was relaxed without spin, and then tested for a lower magnetic state in r²SCAN, but not in the hybrids. \"HSE06, relaxed\" is no single point, but has each structure converged again in HSE06. At each charge DFT relaxed starting structures about the site. Where a first round of those gave a form of the wanted sort, with an even number of electrons, a learned potential proposed more. The lowest form of that sort was taken, which needn't be the lowest in the cell. Where hops were searched, it then settled, step by step, into any lower minimum that it reaches with its charge kept, either over less than 0.2 eV or, if that minimum is no hop away, by a way no higher than its lowest hop. The film wasn't annealed about it. Only the neutral molecule was searched, whole or split into two hydroxyls. For those, each H in turn was also tried on every O within 6 Å of the chosen one, so they needn't be neighbours. The first starts lay within about 3.5 Å of the chosen O, and were followed wherever they relaxed to. No dispersion correction was added, which would lower a molecule's energy in the film. Its turning and rattling are treated as harmonic vibrations, which is crude in a wide void. A formation energy counts from the free molecule at rest. The edges are from a 2×2×2 mesh through Γ. Electrons that spread over more than a quarter of the atoms are the band's, and give no value. Atoms' charges and spins, lengths and harmonic wavenumbers are r²SCAN's, the last with all but the defect's own atoms held. A free energy adds the ideal gases, those atoms' modes and an O₂'s spin states, less the chosen O's three modes for each O of the film that those atoms include or replace, and no other change in the film's vibrations or edges. To see whether the glass itself had relaxed, each of r²SCAN's forms was undone and relaxed, which can miss a gain. A form one hop away wasn't, and may include one. It's the end of a hop that was recorded, and others may end lower. In, Ga and Zn count as bonded to O, F or N within 2.65, 2.35 and 2.5 Å, and to Cl within 0.35 more. Two anions are bonded within 2.1 Å, or 2.3 with Cl. A metal's count of O leaves out an added O₂. Its bond to O is broken or made if it passes that length by 0.15 Å on both sides. Coordinates are in Å from the middle of the defect's anions, or from the O that has most of a lone hole, as are a form's distances to the chosen site and to other forms. The film's change leaves out any atom that is added or taken out, with its bonds.", "film's_making": "The film is modelled by 8 cubic, periodic and stoichiometric cells of 174 atoms, with no surface and no hydrogen of their own. A learned potential cooled each from a melt, at 10 K/ps from 1,900 to 700 K, at no pressure. r²SCAN relaxed the cells to zero pressure, though a cube keeps a shear stress of about 1 GPa, and aged them: it put a vacancy (neutral, and +2) or a proton at each O, or a hydride beside each metal atom, relaxed, undid that and relaxed again, and kept any form that was over 0.04 eV lower with no O–O or metal–metal bond. A wider search can still find lower ones. A sputtered or ALD film isn't made so, and its structure may differ.", "known_errors": "At 30 sites of ten such defects in three compositions, r²SCAN's search was repeated with up to twice the starts and other random shakes. Of their 55 forms, 51 kept their energy within 0.05 eV. The other four differed by 0.3 to 0.5 eV (20 to 35% of r²SCAN's mean gap), two each way, so a search can miss a lower form. In cells four times as large, relaxed again in r²SCAN at the lower cutoff and with no new search, 55 formation energies moved by 0.13 eV, and 39 levels by 0.12 (root mean squares; both about 9% of that gap). Those of charged added O, of two holes and of two trapped electrons moved by up to 0.5. At the same structures, 16 r²SCAN levels differed in VASP by 0.04 eV, and 47 formation energies by 0.08 (root mean squares; 3 and 6% of that gap).", "lab_check": "No energy or level of this defect in an amorphous film was compared with a measurement, so those and their trends with composition are unchecked. In crystals, the enthalpies of making Zn(OH)₂, GaOOH and In(OH)₃ from their metals' oxides and water vapour were compared with measured ones, at 298 K and with r²SCAN's harmonic modes. HSE06's were 20% off (0.14 eV for each H₂O; a root mean square), within our bar of 0.2 eV, DD-PBE0's 19%, HISS's 18% and r²SCAN's 6%. HSE06's changes between metals were off by 97% of the measured changes (0.2 eV), which misses our bar of 50%, mostly as it binds GaOOH's water too weakly. The other hybrids' were about as far off, and r²SCAN's by 25%.", "cell": {"atoms": "Ga60 Zn12 O102", "side_Å": 12.78, "film's_density_g/cm³": 5.2}, "site": "cell 4, site 173, an O that was chosen beside its cell's widest void", "cell's_gap_eV": {"r²SCAN": 2.16, "HSE06": 3.33, "DD-PBE0": 4.65, "HISS": 4.38, "HSE06, relaxed": 3.34}, "charges": [{"charge": "0", "starting_structures": "180", "it_is": "two hydroxyls", "its_anions": [{"atom": "O", "its_metals_(and_how_many_O_each_has)": "Ga at 1.93 Å (5 O), Ga at 2.11 Å (5 O), Ga at 2.11 Å (5 O)", "Bader_charge_e": -1.32}, {"atom": "O", "its_metals_(and_how_many_O_each_has)": "Ga at 1.93 Å (5 O), Ga at 1.97 Å (5 O)", "Bader_charge_e": -1.29}], "hydrogen": [{"nearest_O_Å": 0.975, "next_O_Å": 2.01, "between_those_O_Å": 2.93, "nearest_O's_metals": "Ga at 1.93 Å (5 O), Ga at 1.97 Å (5 O)", "other_H_Å": 3.41, "Bader_charge_e": 0.61}, {"nearest_O_Å": 0.99, "next_O_Å": 1.81, "between_those_O_Å": 2.78, "nearest_O's_metals": "Ga at 1.93 Å (5 O), Ga at 2.11 Å (5 O), Ga at 2.11 Å (5 O)", "other_H_Å": 3.41, "Bader_charge_e": 0.63}], "from_the_chosen_site_Å": 3.77, "film's_change": {"furthest_move": "O by 1.28 Å", "move_over_0.5_Å": "2 O", "bonds_broken": "1 Ga–O", "bonds_made": "1 Ga–O and 2 Zn–O"}, "its_own_atoms'_wavenumbers_cm⁻¹": [3557, 3255, 1133, 1107, 851, 573, 546, 499, 399, 361, 295, 215], "formation_energy_eV": {"r²SCAN": -0.87, "HSE06": -0.49, "DD-PBE0": -0.51, "HISS": -0.51, "HSE06, relaxed": -0.49}, "to_add_for_a_free_energy_eV": {"against": "0.01 bar of H₂O", "100 °C": 0.86}, "lowest_form_of_the_other_sort": {"it_is": "a whole molecule", "its_anions": [{"atom": "O", "its_metals_(and_how_many_O_each_has)": "Ga at 2.09 Å (5 O)", "Bader_charge_e": -1.29}], "hydrogen": [{"nearest_O_Å": 0.982, "next_O_Å": 1.73, "between_those_O_Å": 2.7, "nearest_O's_metals": "Ga at 2.09 Å (5 O)", "other_H_Å": 1.617, "Bader_charge_e": 0.62}, {"nearest_O_Å": 1.0, "next_O_Å": 1.58, "between_those_O_Å": 2.54, "nearest_O's_metals": "Ga at 2.09 Å (5 O)", "other_H_Å": 1.617, "Bader_charge_e": 0.64}], "from_the_chosen_site_Å": 2.81, "film's_change": {"furthest_move": "Ga by 0.25 Å"}, "atoms_within_3.5_Å_xyz": "O 0.00 0.00 0.00; H -0.85 -0.48 0.10; H 0.72 -0.51 0.47; Ga -0.04 2.04 0.46; O 2.15 -0.94 0.99; O -0.32 2.24 -1.35; O -2.32 -1.22 0.63; O -1.31 1.56 1.77; O 1.48 1.95 1.50; O -0.08 -0.30 -2.89; O 2.26 0.59 -1.74; Ga 0.69 1.40 -2.61; Ga -1.95 -0.20 2.40; O 0.21 -3.08 0.37; Ga 3.00 -0.71 -0.69; O -0.98 -1.84 2.58; Ga 1.03 -1.73 -2.64; Ga 2.61 0.44 2.17; Ga -1.52 -2.92 0.97", "its_own_atoms'_wavenumbers_cm⁻¹": [3339, 3012, 1606, 977, 864, 751, 366, 290, 249], "formation_energy_eV": {"r²SCAN": -0.63, "HSE06": -0.32, "DD-PBE0": -0.35, "HISS": -0.41, "HSE06, relaxed": -0.32}, "to_add_for_a_free_energy_eV": {"against": "0.01 bar of H₂O", "100 °C": 0.87}}}], "two_hydroxyls_over_the_whole_molecule_eV": {"r²SCAN": -0.24, "HSE06": -0.17, "DD-PBE0": -0.15, "HISS": -0.09, "HSE06, relaxed": -0.17}, "note_on_the_runs": "A run of rough relaxations has up to four, with the time of all and the steps of the longest.", "run_times": ["rough r²SCAN relaxations of a search, in our DFT code, 48 runs (174 to 177 atoms): 167 to 3,998 s each on 4 vCPUs (AMD EPYC, Intel Xeon).", "relaxations with a learned potential, and not DFT (177 atoms): 7 s on one shared H100.", "r²SCAN relaxation and single point, in our DFT code, 2 runs (177 atoms): 387 to 692 s each on 8 vCPUs (Intel Xeon).", "single points in HSE06, DD-PBE0, HISS, with the search for lower states, in our DFT code, 2 runs (177 atoms): 39 to 64 s each on one H100.", "HSE06 relaxation and single point, in our DFT code, 2 runs (177 atoms): 23 to 33 s each on one H100.", "r²SCAN force constants by finite differences, in our DFT code, 3 runs (174 to 177 atoms): 639 to 660 s each on 8 vCPUs (AMD EPYC, Intel Xeon).", "the molecule H₂O in each method, with its modes, in our DFT code (3 atoms): 202 s on 8 vCPUs (AMD EPYC).", "rough r²SCAN relaxations of a search, in our DFT code (174 atoms): 8 s on one H200.", "r²SCAN relaxation and single point, in our DFT code (174 atoms): 11 s on one H200.", "single points in HSE06, DD-PBE0, HISS, with the search for lower states, in our DFT code (174 atoms): 35 s on one H200.", "HSE06 relaxation and single point, in our DFT code (174 atoms): 18 s on one H200.", "single points in r²SCAN, HSE06, DD-PBE0, HISS, with the search for lower states, in our DFT code (174 atoms): 113 s on one H200.", "single points in HSE06, with the search for lower states, in our DFT code (174 atoms): 34 s on one H200."]}